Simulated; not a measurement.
{"formula": "Ti5Co4Ag", "space_group": "P4/mmm", "property": "Bader charges", "method": {"name": "r²SCAN, with Bader's analysis of the density", "program": "our DFT code", "known_error": "In our tests on over 100 crystals, our DFT code's and VASP's mean charges of an element differed by 0.01 e in the median, and by about 0.3 e at most, in perchlorates, where our DFT code's match a calculation with all the electrons."}, "notes": ["Sites are numbered by element in the order of the structure's list, and are given only where an element's atoms differ by 0.05 e or more.", "A Bader charge is not an oxidation state: in a salt it's usually smaller, and in an alloy it also counts how the atoms share the space.", "Our own script averages the atoms' charges, and gives any maximum of the density on a bond between two like atoms of a non-metal or metalloid to those atoms.", "Electrons between the atoms, as in an electride, count as an atom's unless the density has a maximum there.", "The remaining notes are on the crystal's structure and ground state.", "r²SCAN puts the magnetic metals Cr, Fe and Co too low in energy beside many of their compounds, so one that has been made can seem unstable, most of all where that element is among its competing phases.", "r²SCAN can give a metal moments that are too large, or that the real one lacks, and can choose the wrong order."], "values": {"mean_charges_e": {"Ti": 1.27, "Co": -1.34, "Ag": -0.98}, "charges_of_unlike_sites_e": {"Ti1": 1.32, "Ti2": 1.32, "Ti3": 1.19, "Co1": -1.31, "Co2": -1.37}, "mean_basin_volumes_Å3": {"Ti": 10.4, "Co": 16.8, "Ag": 21.7}}, "structure": {"cell": {"a": 2.964, "c": 16.07}, "sites": [["Ti", "1a", 0, 0, 0], ["Ti", "2g", 0, 0, 0.1874], ["Ti", "2g", 0, 0, 0.3748], ["Co", "2h", 0.5, 0.5, 0.0933], ["Co", "2h", 0.5, 0.5, 0.2784], ["Ag", "1d", 0.5, 0.5, 0.5]], "relaxed_in": "r²SCAN", "starting_structure": "a calculated one from the Alexandria database"}, "ground_state": {"method": "r²SCAN", "program": "our DFT code", "energy_above_hull_meV_per_atom": 45, "magnetic_order": "ferromagnetic"}, "run_times": {"this_property": ["Our DFT code, r²SCAN single point with Bader charges (10 atoms, 676 k-points, spin-polarised): 25 s on 16 vCPUs (AMD EPYC)."]}}